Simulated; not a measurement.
{"formula": "Cs3As", "space_group": "P6_3cm", "property": "Bader charges", "method": {"name": "r²SCAN+rVV10, with Bader's analysis of the density", "program": "our DFT code", "known_error": "In our tests on over 100 crystals, our DFT code's and VASP's mean charges of an element differed by 0.01 e in the median, and by about 0.3 e at most, in perchlorates, where our DFT code's match a calculation with all the electrons."}, "notes": ["A Bader charge is not an oxidation state: in a salt it's usually smaller, and in an alloy it also counts how the atoms share the space.", "Our own script averages the atoms' charges, and gives any maximum of the density on a bond between two like atoms of a non-metal or metalloid to those atoms."], "caution": "The crystal's structure or ground state is in some doubt; see the notes after the results.", "values": {"mean_charges_e": {"Cs": 0.62, "As": -1.86}, "mean_basin_volumes_Å3": {"Cs": 42.0, "As": 55.7}}, "structure": {"cell": {"a": 10.652, "c": 11.097}, "sites": [["Cs", "2a", 0, 0, 0], ["Cs", "4b", "1/3", "2/3", 0.1554], ["Cs", "6c", 0.29, 0, 0.2556], ["Cs", "6c", 0.3705, 0, 0.926], ["As", "6c", 0.3271, 0, 0.5894]], "relaxed_in": "r²SCAN+rVV10", "starting_structure": "a measured one from the Crystallography Open Database"}, "ground_state": {"method": "r²SCAN+rVV10", "program": "our DFT code", "energy_above_hull_meV_per_atom": 0, "magnetic_order": "none"}, "notes_on_the_results": {"notes": ["The remaining notes are on the crystal's structure and ground state.", "In r²SCAN+rVV10, a gap as narrow as this crystal's is often half the real one, or less."]}, "run_times": {"this_property": ["Our DFT code, r²SCAN+rVV10 single point with Bader charges (24 atoms, 4×4×4 k-mesh): 39 s on 16 vCPUs (AMD EPYC)."]}}